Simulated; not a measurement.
{"formula": "Rb3AuF8", "space_group": "P6_3mc", "property": "relaxed structure and formation energy", "method": {"name": "r²SCAN", "program": "our DFT code", "known_error": "On oxides and halides in our tests, it missed measured formation enthalpies by 0.07 eV per atom and volumes by 1% on average. Its competing phases and elements may have used any of our builds. Put on one zero, their energies agreed within 0.13 meV per atom in nine of ten, but about one magnetic run in fifty ended in another state."}, "notes": ["A learned potential took the relaxation's first steps, and DFT finished it. No distortion of lower symmetry was looked for, except any that an order of spins or orbitals brings, so the crystal may be unstable against one.", "The values with spin–orbit coupling rest on a further run, with no atom moved. All the others leave it out. In our tests on six compounds, our DFT code and VASP differed by 0.01 eV per atom on average in the coupling's effect on the formation energy.", "The hull is built from a list of measured and predicted phases of these elements, in the same method. Most of those were relaxed by a learned potential and then loosely by DFT, which in a few left the potential's cell as it was.", "In our tests the cohesive energies of 22 transition metals missed by 0.4 eV per atom on average, and a compound carries its elements' errors in proportion.", "A label such as F1 counts that element's sites, in the structure's order.", "The formation energy is relative to bcc Rb, fcc Au and F₂ molecules.", "Our list of phases has no other structure of this formula, so none was compared."], "caution": "Some of these results are doubtful; see the notes after them.", "values": {"formation_energy_eV_per_atom": -2.065, "energy_above_hull_meV_per_atom": 30, "cohesive_energy_eV_per_atom": 3.12, "band_gap_eV": 0.44, "gap_is_direct": false, "least_direct_gap_eV": 0.45, "density_g_per_cm3": 4.61, "volume_Å3_per_atom": 18.15, "magnetic_order": "none", "formation_energy_with_spin_orbit_eV_per_atom": -2.087, "band_gap_with_spin_orbit_eV": 0.44, "least_direct_gap_with_spin_orbit_eV": 0.47, "dimensions_of_bonding": 3, "is_polar": true, "nearest_neighbours_Å": {"Au–F": 1.92, "Rb–F": 2.56}, "neighbours": {"Rb": "10 F (1 at 2.56 and 9 at 2.87 to 3.28 Å)", "Au": "6 F at 1.92 Å [AuF₆ octahedron, angles 87 to 94°]", "F1": "6 Rb (3 at 2.87 and 3 at 2.91 Å)", "F2": "3 Rb at 2.56 Å", "F3": "1 Au at 1.92 Å and 3 Rb (2 at 2.94 and 1 at 2.98 Å)", "F4": "1 Au at 1.92 Å and 4 Rb (2 at 3.18 and 2 at 3.28 Å)"}, "shortest_distances_of_other_pairs_Å": {"Rb–Rb": 3.87}, "lowest_mixture_of_other_formulas": [{"formula": "RbAuF6", "space_group": "R-3", "share_of_atoms": 0.667, "formation_energy_eV_per_atom": -1.707, "structure_is_from": "our own calculations"}, {"formula": "RbF", "space_group": "Fm-3m", "share_of_atoms": 0.333, "formation_energy_eV_per_atom": -2.87, "structure_is_from": "the Materials Project"}], "energy_above_that_mixture_meV_per_atom": 30}, "structure": {"cell": {"a": 8.288, "c": 7.324}, "sites": [["Rb", "6c", 0.1558, 0.8442, 0], ["Au", "2b", "1/3", "2/3", 0.4725], ["F", "2a", 0, 0, 0.254], ["F", "2b", "1/3", "2/3", 0.9691], ["F", "6c", 0.2206, 0.7794, 0.6137], ["F", "6c", 0.4449, 0.5551, 0.3288]], "relaxed_in": "r²SCAN", "before_relaxation": {"source": "a calculated one from the Alexandria database", "space_group": "P6_3mc", "cell": {"a": 8.454, "c": 7.593}, "sites": [["Rb", "6c", 0.1556, 0.8444, 0], ["Au", "2b", "1/3", "2/3", 0.4768], ["F", "2a", 0, 0, 0.2555], ["F", "2b", "1/3", "2/3", 0.9772], ["F", "6c", 0.2194, 0.7806, 0.6166], ["F", "6c", 0.4455, 0.5545, 0.3336]]}}, "notes_on_the_results": {"notes": ["With a gap as narrow as this crystal's, r²SCAN can put the wrong valley lowest, as it does in Ge.", "No moments survive from a start with parallel spins.", "The band gap is indirect, from K to Γ. The least direct gap lies at K.", "In r²SCAN, a gap as narrow as this crystal's is often half the real one, or less."]}, "run_times": {"relaxation_and_ground_state": ["The learned potential PET-MAD, first guess at the structure, which DFT may not use (24 atoms): 12 s on 4 vCPUs (Intel Xeon).", "Our DFT code, r²SCAN single point, 3 runs (24 atoms): from 31 s (36 k-points) to 66 s (36 k-points, spin-polarised) on 4 vCPUs (Intel Xeon), summing to 2.4 min.", "Our DFT code, r²SCAN single point (24 atoms, 6×6×6 k-mesh): 20 s on 16 vCPUs (Intel Xeon).", "Our DFT code, r²SCAN relaxation (24 atoms, 4×4×4 k-mesh, 6 steps): 24 s on 16 vCPUs (Intel Xeon).", "Our DFT code, r²SCAN single point with band energies, 2 runs (24 atoms, 80 k-points): 19 s (bands at 61 k-points) and 19 s (bands at 19 k-points) on 16 vCPUs (Intel Xeon).", "Our DFT code, r²SCAN+SOC single point with band energies (24 atoms, 36 k-points, bands at 10 k-points): 51 s on 16 vCPUs (Intel Xeon).", "Together these used 46 vCPU-minutes."]}}